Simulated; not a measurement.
{"formula": "KTlGeO4", "space_group": "P2_1/m", "property": "electric field gradients and quadrupole couplings", "method": {"name": "r²SCAN", "program": "dft", "known_error": "In our tests on 74 crystals, 83 quadrupole couplings of various elements lay typically 10% from the measured ones, and within 25% four times in five, though small ones can be far off."}, "notes": ["The gradients are for atoms at rest. Vzz is the tensor's principal value of largest size. A coupling is the size of eQVzz/h, for the isotope's tabulated quadrupole moment Q (Stone, IAEA, INDC(NDS)-0833, 2021). A site's number counts its element's sites in the structure's order.", "Spin–orbit coupling is left out, which can move the gradients at and beside Tl. In our tests it moved some heavy elements' by next to nothing, and Bi's in Bi₂Se₃ by over half.", "We haven't compared a gradient at Tl with measurement, so the known error doesn't cover it.", "The remaining notes are on the crystal's structure and ground state.", "The gap in r²SCAN is typically 20 to 30% too narrow, by our tests."], "caution": "Some of these results are doubtful; see the notes after them.", "values": {"sites": {"K": {"Vzz_1e21_V_per_m2": -2.49, "asymmetry": 0.03, "Vzz_axis": "along c", "isotope": "39K", "quadrupole_coupling_size_MHz": 3.62, "highest_NQR_line_MHz": 1.81}, "Tl": {"Vzz_1e21_V_per_m2": -12.6, "asymmetry": 0.98}, "Ge": {"Vzz_1e21_V_per_m2": 5.86, "asymmetry": 0.73, "isotope": "73Ge", "quadrupole_coupling_size_MHz": 27.8, "highest_NQR_line_MHz": 4.43}, "O1": {"Vzz_1e21_V_per_m2": 8.63, "asymmetry": 0.91, "isotope": "17O", "quadrupole_coupling_size_MHz": 5.34, "highest_NQR_line_MHz": 1.43}, "O2": {"Vzz_1e21_V_per_m2": -7.99, "asymmetry": 0.72, "isotope": "17O", "quadrupole_coupling_size_MHz": 4.94, "highest_NQR_line_MHz": 1.37}, "O3": {"Vzz_1e21_V_per_m2": 5.63, "asymmetry": 0.7, "isotope": "17O", "quadrupole_coupling_size_MHz": 3.48, "highest_NQR_line_MHz": 0.968}}}, "structure": {"cell": {"a": 5.683, "b": 5.819, "c": 7.245, "beta": 107.6}, "sites": [["K", "2e", 0.1998, 0.25, 0.4363], ["Tl", "2e", 0.2974, 0.25, 0.9552], ["Ge", "2e", 0.7596, 0.25, 0.8377], ["O", "2e", 0.9457, 0.25, 0.6855], ["O", "2e", 0.9725, 0.25, 0.0695], ["O", "4f", 0.4598, 0.5228, 0.1887]], "relaxed_in": "r²SCAN", "starting_structure": "a calculated one from the Alexandria database"}, "ground_state": {"method": "r²SCAN", "program": "dft", "energy_above_hull_meV_per_atom": 66, "magnetic_order": "none"}, "notes_on_the_results": {"notes": ["Where the asymmetry is near 1, Vzz's sign and axis say little."]}, "run_times": {"this_property": ["r²SCAN single point with electric field gradients (14 atoms, 160 k-points): 37 s on 4 vCPUs (Intel Xeon)."]}}